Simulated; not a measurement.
{"formula": "Ti2CoPd", "space_group": "P4/mmm", "property": "electric field gradients and quadrupole couplings", "method": {"name": "r²SCAN", "program": "our DFT code", "known_error": "In our tests on 74 crystals, none a known magnet or with a U, 83 quadrupole couplings lay typically 10% from the measured ones, but small ones can be far off, and in four salts with nearly degenerate d orbitals Fe's Mössbauer splittings were mostly 1.6 to 3 times too large."}, "notes": ["The gradients are for atoms at rest. Vzz is the tensor's principal value of largest size. A coupling is the size of eQVzz/h, for the isotope's tabulated quadrupole moment Q (Stone, IAEA, INDC(NDS)-0833, 2021).", "The gradient at Pd is what is left of large parts that cancel. In our repeats of gradients over 0.3 × 10²¹ V/m² that passed our other checks, our DFT code's and VASP's sizes differed by over a quarter at 3 of 36 sites of Pd and 12 of 55 of Pt.", "The gradients are those of the magnetic state, whose order, uneven filling of the orbitals or slight distortion can give a site a gradient or an asymmetry that the structure's symmetry forbids. Where it makes a site's atoms differ, the largest is given. An NQR line leaves out the hyperfine field of that order, which would split it.", "The remaining notes are on the crystal's structure and ground state.", "r²SCAN puts the magnetic metals Cr, Fe and Co too low in energy beside many of their compounds, so one that has been made can seem unstable, most of all where that element is among its competing phases.", "r²SCAN can give a metal moments that are too large, or that the real one lacks, and can choose the wrong order."], "caution": "Some of these results are doubtful; see the notes after them.", "structure": {"cell": {"a": 3.056, "c": 6.241}, "sites": [["Ti", "2g", 0, 0, 0.2328], ["Co", "1c", 0.5, 0.5, 0], ["Pd", "1d", 0.5, 0.5, 0.5]], "relaxed_in": "r²SCAN", "starting_structure": "a calculated one from the Alexandria database"}, "values": {"sites": {"Ti": {"Vzz_1e21_V_per_m2": 0.25, "asymmetry": 0.0, "isotope": "49Ti", "quadrupole_coupling_size_MHz": 1.47, "highest_NQR_line_MHz": 0.314}, "Co": {"Vzz_1e21_V_per_m2": 0.74, "asymmetry": 0.0, "Vzz_axis": "along c", "isotope": "59Co", "quadrupole_coupling_size_MHz": 7.51, "highest_NQR_line_MHz": 1.61}, "Pd": {"Vzz_1e21_V_per_m2": -4.76, "asymmetry": 0.0, "isotope": "105Pd", "quadrupole_coupling_size_MHz": 76.0, "highest_NQR_line_MHz": 22.8}}}, "ground_state": {"method": "r²SCAN", "program": "our DFT code", "energy_above_hull_meV_per_atom": 45, "magnetic_order": "antiferromagnetic"}, "notes_on_the_results": {"notes": ["By Löwdin's projections, Co's d orbitals hold 7.74 electrons, and dxy + dx²−y² − (dxz + dyz)/2 − dz² is −0.05, with z along the axis of Vzz. These counts move charge from anions to cations, so they compare only between sites with like neighbours, and to about 0.03 electron. A positive imbalance makes Vzz more positive, but uneven p orbitals, which aren't counted, often outweigh it.", "At Ti and Pd, a coarser mesh of k-points may change the gradient by up to a quarter, or by 0.04 × 10²¹ V/m² where it is small.", "The remaining notes are on the crystal's structure and ground state.", "The crystal's relaxation moved far from the starting structure."]}, "run_times": {"this_property": ["Our DFT code, r²SCAN single point with electric field gradients, 2 runs (8 atoms, spin-polarised): 21 s (1,734 k-points) and 53 s (3,528 k-points) on 16 vCPUs (AMD EPYC).", "Our DFT code, r²SCAN single point (8 atoms, 864 k-points, spin-polarised): 50 s on 4 vCPUs (AMD EPYC).", "Together these used 23 vCPU-minutes."]}}